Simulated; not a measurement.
{"film": "silicon-rich hydrogenated amorphous silicon nitride (SiN:H) with 13% H", "guest": "Cs", "method": "Plane-wave PAW DFT in our DFT code, at Γ, in fixed periodic cells with one added atom of the guest. Many starts were proposed by a learned potential, and r²SCAN found every structure here, with a cutoff of 330 eV, coarse grids and a held total spin. Energies are single points at those structures, with a free spin and the program's search for lower electronic states, in r²SCAN, r²SCAN+rVV10 and PBEsol at 570 eV, and in HSE06 and DD-PBE0 at 510 eV. (The cutoffs are smooth, and the program's warnings quote their upper ends, 10% higher.) Another method may prefer another site, spin or path than r²SCAN's. DD-PBE0 is PBE0 with 1/ε∞ of exact exchange, here 0.25. A full shell with a wide gap was tested for a magnetic state only in r²SCAN. There is no spin–orbit coupling, and no thermal or zero-point term. A cell's highest filled and lowest empty Kohn–Sham levels are given where they lie at the guest, shifted for its images, which can put them outside the gap.", "cells": "The film is modelled by 5 periodic cells, with no surface, which were chosen from 12 for a low energy and a wide gap. Each was built from chosen groups, with no dangling bond, by Wooten, Winer and Weaire's bond switching on our own rough springs, at a chosen 2.6 g/cm³, so its chemistry is assumed, and a deposited film has more defects. The learned potential PET-MAD-S 1.6 then relaxed each, with or without a brief anneal, and kept whichever of 50 or more local disturbances lowered it, and r²SCAN+rVV10 relaxed it to zero stress. This record uses 2 of them.", "check_against_measurements": "We found no measured energy of solution or charge level to check these against. Ten ions' bonds in silica, two silicate glasses and As₂Se₃ were a mean of 3.7% from those in X-ray absorption, and mostly too long, which missed our mark of 3%. The measured ions have compensating charges nearby, which these lack, and six are in a glass of another composition.", "known_errors": "Cells scatter by a median 0.14 eV, and in 10 trials another seed's first search moved the stablest energy by a mean of 0.15 eV (each about 6% of a typical one), and at worst by 0.65 eV. In cells four times as large, 9 energies at charge +1 moved by a mean of 0.02 eV (about 1%), 16 at +2 by 0.10 eV (2%), and 10 at higher charges by 0.25 eV (5%), and at worst by 0.53 eV. About a tenth of charged sites have a potential that is centred away from the guest, and can be further off. VASP's r²SCAN, at the same structures, differed from 21 energies of solution by a mean of 0.04 eV (1.5%). A search twice as hard found a site over 0.1 eV lower for 16 of 81 charges, and ended that much higher for 3. Real films have rarer and deeper sites, and other defects, than a few small cells do, and their density may differ.", "film_alone": {"atoms_in_a_cell": {"Si": 52, "N": 56, "H": 16}, "density_g_per_cm3": 2.63, "r²SCAN_permittivity_at_Γ_as_a_median_of_three_cells": {"static": 7.06, "optical": 4.07}, "gap_at_Γ_eV": {"r²SCAN": 2.62, "r²SCAN+rVV10": 2.59, "PBEsol": 2.21, "HSE06": 3.29, "DD-PBE0": 4.03}, "flaws_summed_over_these_cells": {"Si with 3 bonds": 2}}, "definitions": "An energy of solution is that of moving one atom from its own crystal (bcc Cs, relaxed in each semilocal method on a dense mesh), or from the vacuum, to the lowest site found in a cell. Any electrons go to or from the middle of that method's gap. A real contact sets another Fermi level, and each eV higher adds the charge × 1 eV, so a negative energy needn't mean that the metal dissolves. A charge is the whole cell's, and needn't be the guest's oxidation state. Its images are corrected by Kumagai and Oba's scheme. Charges from 0 to +1 were tried. A learned potential relaxed over 100 starts in a cell, in its voids and its bonds, and at each charge r²SCAN relaxed the lowest few and some others. The guest replaces no atom, so a slow reaction with the film could end lower. A charge has values only if r²SCAN leaves no loose electron, hole or spin in the film in at least half of the cells, though the film's own bonds may take up or give a pair of electrons. A level under 0 or over the gap lies in a band. Two of the film's atoms count as bonded up to 0.33 Å over their covalent radii's sum, unless both are Si, Ge, B or P and they share two or more N, O or C neighbours. A bond is listed as broken or made only if their distance also changes by over 0.5 Å, and a metal's contacts with metals, Si or Ge aren't listed.", "stablest_charge_at_mid-gap": {"r²SCAN": "+1", "r²SCAN+rVV10": "+1", "PBEsol": "+1", "HSE06": "+1", "DD-PBE0": "+1"}, "its_mean_energy_of_solution_eV": {"from_its_crystal": {"r²SCAN": -1.14, "r²SCAN+rVV10": -1.52, "PBEsol": -1.04}, "from_the_free_atom": {"r²SCAN": -1.82, "r²SCAN+rVV10": -2.29, "PBEsol": -1.82, "HSE06": -1.58, "DD-PBE0": -1.6}}, "references'_moments_μB": {"the_free_atom": 1.0}, "methods_agree_on": {"the_sign_from_its_crystal": true, "the_sign_from_the_free_atom": true}, "by_charge": {"+1": {"mean_from_its_crystal_eV": {"r²SCAN": -1.14, "r²SCAN+rVV10": -1.52, "PBEsol": -1.04}, "mean_from_the_free_atom_eV": {"r²SCAN": -1.82, "r²SCAN+rVV10": -2.29, "PBEsol": -1.82, "HSE06": -1.58, "DD-PBE0": -1.6}, "r²SCAN_lowest_sites": {"cell 1": {"charge_correction_in_that_eV": 0.31, "film's_bonds_changed": {"broken": {"Si–Si": 1, "N–H": 1}, "made": {"Si–H": 1, "Si–N": 1}}, "neighbours_Å": "H 2.52, H 2.69, H 2.85, H 3.08, N 3.21, N 3.36, N 3.37", "cell's_moment_μB": 0}, "cell 2": {"from_its_crystal_eV": -0.97, "charge_correction_in_that_eV": 0.3, "film's_bonds_changed": "none", "neighbours_Å": "H 2.59, H 2.73, H 2.78, H 2.84, H 2.89, N 2.94, H 3.15, N 3.50, Si 3.74", "cell's_moment_μB": 0, "atoms_within_3.6_Å_of_the_guest_xyz": "H 2.49 -0.09 -0.71; H 1.22 -1.95 1.47; H -0.79 0.97 2.48; H -1.21 -1.99 1.61; H -0.88 2.30 -1.51; N -1.78 -1.62 -1.69; N 0.15 0.93 2.89; N 0.01 2.78 -1.46; H 1.96 2.39 0.62; N 1.12 2.79 1.03; N 0.28 -0.78 -3.40"}}}}, "charges_with_no_value": {"0": "In r²SCAN an electron lies in the film, away from the guest, in most or all of the cells."}, "doubts": ["Some of these results are doubtful; see the notes after them."], "notes_on_the_results": {"doubts": ["At charge +1 in cell 1, the film ends 0.59 eV lower in r²SCAN once the guest is taken out again, and that gain isn't counted."]}, "run_times": ["the guest's starting places, by geometry alone, 2 runs: 10 to 12 s each on 4 vCPUs (AMD EPYC 9755).", "relaxations with a learned potential, and not DFT, 8 runs (125 atoms): 4 to 27 s each on one shared H100.", "relaxations at each charge, in r²SCAN at the searches' cutoff, in our DFT code, 2 runs (125 atoms): 34 to 42 s each on one H100.", "single points in r²SCAN, then r²SCAN+rVV10, then PBEsol, with the search for lower states, in our DFT code, 4 runs (124 to 125 atoms): 68 to 112 s each on 8 vCPUs (AMD EPYC, AMD EPYC 9755, Intel Xeon).", "single points in HSE06, then DD-PBE0, with the search for lower states, in our DFT code, 2 runs (124 atoms): 13 to 14 s each on one H200.", "relaxations at each charge, in r²SCAN at the searches' cutoff, in our DFT code: 2 s on 4 vCPUs (AMD EPYC 9755).", "relaxations of the film with the guest taken out, in r²SCAN at the searches' cutoff, in our DFT code, 3 runs (124 atoms): 65 to 176 s each on 4 vCPUs (AMD EPYC 9755).", "single points in r²SCAN, with the search for lower states, in our DFT code, 2 runs (124 atoms): 51 s each on 8 vCPUs (AMD EPYC 9755).", "single points in HSE06, then DD-PBE0, with the search for lower states, in our DFT code, 2 runs (125 atoms): 14 to 15 s each on one H100.", "the free atom in r²SCAN, in our DFT code (1 atoms): 30 s on 8 vCPUs (AMD EPYC).", "the free atom in r²SCAN+rVV10, in our DFT code (1 atoms): 37 s on 8 vCPUs (AMD EPYC).", "the free atom in PBEsol, in our DFT code (1 atoms): 22 s on 8 vCPUs (AMD EPYC).", "the free atom in HSE06, in our DFT code (1 atoms): 32 s on 8 vCPUs (AMD EPYC).", "the free atom in DD-PBE0, in our DFT code (1 atoms): 50 s on 8 vCPUs (AMD EPYC).", "the guest's own crystal, relaxed in r²SCAN, in our DFT code (1 atoms): 26 s on 8 vCPUs (AMD EPYC).", "the guest's own crystal, relaxed in r²SCAN+rVV10, in our DFT code (1 atoms): 19 s on 8 vCPUs (AMD EPYC).", "the guest's own crystal, relaxed in PBEsol, in our DFT code (1 atoms): 12 s on 8 vCPUs (AMD EPYC)."]}